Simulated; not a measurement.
{"formula": "CaBi4O9", "space_group": "P2/c", "property": "Seebeck coefficient against doping and temperature", "of": {"carriers": "electrons"}, "method": {"name": "Boltzmann equation at a constant relaxation time, on HSE06's bands with spin–orbit coupling, as our own script fitted them to its levels and r²SCAN's", "program": "The DFT code and BoltzTraP2 26.3.1", "known_error": "In our only tests with gaps over 1 eV in r²SCAN, on three oxides and TiCoSb, whose gaps reach 2.2 eV, it fell short of all 14 measured coefficients, typically by a third. Our checks add no k-points between the lines that a note describes, so a value can occasionally be off by several times what they show, above all where many bands cross near an edge, as in a supercell."}, "notes": ["Each mass is that of one parabolic band with as many electrons and the same conductivity or Seebeck coefficient.", "The values without an axis are for grains of all orientations side by side. In so low a symmetry the axes are the conductivity's principal ones, which are found anew at each doping and temperature.", "While one sign of carrier conducts, the coefficient depends on how the relaxation time changes with energy, and not on its length. The second set of values has scattering in proportion to the density of states, which in doped crystals missed measurements by more, nearly always falling short, and sometimes had the wrong sign.", "The highest power factor is sought among the dopings of 10¹⁷ to 10²¹ per cm³ that give the coefficient the carriers' own sign, and leave the Fermi level within 0.5 eV of the gap.", "Doping only moves the Fermi level in the static crystal's bands, which is crude at 10²¹ per cm³. Phonon drag and polarons are left out, and whether the crystal can be so doped or so heated isn't calculated.", "The remaining notes are on the crystal's structure and ground state.", "The gap in r²SCAN is typically 20 to 30% too narrow, by our tests."], "values": {"net_doping_per_cm3": [1e+18, 1e+19, 1e+20, 1e+21], "seebeck_coefficient_microvolt_per_K": {"300 K": [-530, -333, -147, -56], "600 K": [-631, -433, -243, -100], "900 K": [-698, -500, -305, -135]}, "seebeck_coefficient_with_scattering_by_density_of_states_microvolt_per_K": {"300 K": [-493, -296, -104, 33], "600 K": [-566, -368, -172, -13], "900 K": [-625, -427, -232, -67]}, "seebeck_coefficient_by_axis_microvolt_per_K": {"best conducting": {"300 K": [-528, -331, -145, -41], "600 K": [-622, -424, -233, -80], "900 K": [-683, -485, -290, -116]}, "second": {"300 K": [-529, -332, -144, -51], "600 K": [-626, -428, -238, -106], "900 K": [-697, -499, -306, -155]}, "third": {"300 K": [-558, -360, -169, -125], "600 K": [-694, -497, -308, -148], "900 K": [-757, -559, -361, -153]}}, "conductivity_over_relaxation_time_1e18_per_ohm_m_s": {"300 K": [0.028, 0.28, 2.7, 16], "600 K": [0.021, 0.21, 2.0, 13], "900 K": [0.015, 0.15, 1.5, 11]}, "conductivity_over_relaxation_time_by_axis_1e18_per_ohm_m_s": {"best conducting": {"300 K": [0.05, 0.5, 4.7, 26], "600 K": [0.037, 0.37, 3.4, 20], "900 K": [0.025, 0.25, 2.4, 16]}, "second": {"300 K": [0.028, 0.28, 2.6, 14], "600 K": [0.021, 0.2, 1.9, 12], "900 K": [0.015, 0.15, 1.4, 11]}, "third": {"300 K": [0.0062, 0.063, 0.67, 6.8], "600 K": [0.0066, 0.066, 0.67, 6.7], "900 K": [0.0065, 0.065, 0.65, 5.9]}}, "fermi_level_above_the_conduction_band_bottom_eV": {"300 K": [-0.1, -0.04, 0.04, 0.19], "600 K": [-0.26, -0.14, -0.01, 0.16], "900 K": [-0.46, -0.28, -0.1, 0.12]}, "conductivity_mass_in_electron_masses": {"300 K": [1.0, 1.0, 1.1, 1.8], "600 K": [1.3, 1.3, 1.4, 2.2], "900 K": [1.8, 1.8, 1.9, 2.6]}, "seebeck_mass_in_electron_masses": {"300 K": [1.3, 1.3, 1.3, 1.9], "600 K": [1.4, 1.5, 1.5, 1.8], "900 K": [1.6, 1.6, 1.6, 1.8]}, "highest_power_factor_over_relaxation_time_1e10_W_per_m_K2_s": {"300 K": 5.8, "600 K": 15, "900 K": 21}, "doping_at_that_power_factor_per_cm3": {"300 K": 9e+19, "600 K": 4e+20, "900 K": 6e+20}, "seebeck_coefficient_at_that_power_factor_microvolt_per_K": {"300 K": -155, "600 K": -147, "900 K": -168}, "gap_of_these_bands_eV": 2.13}, "structure": {"cell": {"a": 8.248, "b": 5.712, "c": 11.406, "beta": 129.98}, "sites": [["Ca", "2e", 0, 0.2399, 0.25], ["Bi", "4g", 0.202, 0.2992, 0.0497], ["Bi", "4g", 0.3882, 0.2491, 0.8541], ["O", "2f", 0.5, 0.4274, 0.25], ["O", "4g", 0.1062, 0.4219, 0.6372], ["O", "4g", 0.1792, 0.0747, 0.1744], ["O", "4g", 0.2694, 0.047, 0.9523], ["O", "4g", 0.2896, 0.4846, 0.4449]], "relaxed_in": "r²SCAN", "starting_structure": "a calculated one from the Materials Project"}, "ground_state": {"method": "r²SCAN", "program": "dft", "energy_above_hull_meV_per_atom": 26, "magnetic_order": "none"}, "notes_on_the_results": {"notes": ["The bands are r²SCAN's, corrected by a fit to HSE06's own levels at 36 k-points. Near the edges the fit misses a point that is left out of it by about 7 meV, on average.", "The bands have a gap of 2.13 eV, against a gap of 1.39 eV in r²SCAN with spin–orbit coupling.", "Within 0.3 eV of their bottom, the conduction bands have minima at the zone-boundary point k = (0.5, 0, 0) (one valley) and at the zone-boundary point k = (0.5, 0.5, 0) (one valley, 0.20 eV higher). Here k is in the reciprocal axes of the conventional cell. Valleys with a barrier of under 15 meV between them count as one. Where two bands cross, the interpolation can make the crossing look like a valley.", "The sums count the calculated bands' states within 1.2 eV of the band edges, with BoltzTraP2's limit on the Fermi function's argument (fd._FD_XMAX) set to 60. For the second set, our script finds the mean squared velocity at each energy in bins of 0.005 meV, on up to eight randomly shifted k-meshes.", "BoltzTraP2 interpolated the bands from 1,174 k-points that symmetry leaves distinct, and misses further points near the edges by about 1 meV. The crystal's lattice planes lie up to 8.7 Å apart, so each k-point near a band edge was put on a line of 16 across the zone, at right angles to those planes. As a check, the sums were repeated with lines of half as many, and with a Fourier series that is smoother from one line to the next, each time with other random shifts. That changes the given tables of Seebeck coefficients and conductivities by 2% or less, with a coefficient's size taken as at least 86 μV/K and at most 500."]}, "run_times": {"this_property": ["r²SCAN+SOC single point with band energies, 8 runs (28 atoms, 24 k-points): from 24 s (bands at 23 k-points) to 47 s (bands at 50 k-points) on 16 vCPUs (AMD EPYC), summing to 4.6 min.", "Gaussian-process model of a hybrid's correction to the bands, 3 runs: 1 to 3 s each on 4 vCPUs, summing to 6 s.", "HSE06+SOC single point with band energies, 5 runs (28 atoms, 12 k-points, bands at 6 k-points, light settings): 92 s to 1.8 min each on 32 vCPUs (AMD EPYC), summing to 8.2 min.", "r²SCAN+SOC single point with band energies, 15 runs (28 atoms, 24 k-points): from 1.8 min to 3.9 min (both of those: bands at 64 k-points) on 16 vCPUs (Intel Xeon), summing to 43 min.", "BoltzTraP2, band interpolation and Boltzmann transport, 3 runs (28 atoms, 14 bands): from 12 s (1,174 irreducible k-points) to 14 s (595 irreducible k-points) on 4 vCPUs (AMD EPYC), summing to 39 s.", "BoltzTraP2, band interpolation and search for valleys (28 atoms, 14 bands, 219 irreducible k-points): 3 s on 4 vCPUs (AMD EPYC).", "Together these used 17 vCPU-hours."]}}